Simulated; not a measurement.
{"formula": "MgOsO4", "space_group": "Cmmm", "property": "band gap", "method": {"name": "HSE06, without phonons or spin–orbit coupling, but for the values that name the coupling", "program": "dft", "known_error": "In our tests on 13 compounds of Ru, Rh or Os without moments, to which it gave under 2.3 eV, HSE06's gap was always wider than the measured one, by 0.35 eV on average."}, "notes": ["HSE06's band edges were sought on its k-mesh, at points where the ground state's bands lie at or near their edges, and where its own levels pointed to a narrower gap. So a place that symmetry doesn't fix is usually taken from those bands, and is only rough.", "The change that spin–orbit coupling makes to the gap is from HSE06 made self-consistent with it.", "Coordinates of k are in the reciprocal axes of the conventional cell."], "structure": {"cell": {"a": 6.386, "b": 6.496, "c": 3.132}, "sites": [["Mg", "2a", 0, 0, 0], ["Os", "2c", 0.5, 0, 0.5], ["O", "4h", 0.2194, 0, 0.5], ["O", "4i", 0, 0.3112, 0]], "relaxed_in": "r²SCAN", "starting_structure": "a calculated one, made by putting other elements into a structure from the Materials Project or the Crystallography Open Database and relaxing it with the learned potential PET-OMat"}, "values": {"band_gap_eV": 1.72, "gap_type": "direct", "valence_top_at": "near k = (0, 1, 0.23)", "conduction_bottom_at": "near k = (0, 1, 0.23)", "least_direct_gap_eV": 1.72, "band_gap_with_spin_orbit_eV": 1.82, "least_direct_gap_with_spin_orbit_eV": 1.82}, "ground_state": {"method": "r²SCAN", "program": "dft", "energy_above_hull_meV_per_atom": 5, "band_gap_eV": 0.45, "band_gap_with_spin_orbit_eV": 0.54, "magnetic_order": "none"}, "notes_on_the_results": {"notes": ["The valence bands are as high at a point near k = (0, 0.81, 0.22), to within 0.01 eV."]}, "run_times": {"this_property": ["HSE06 single point with band energies (6 atoms, 216 k-points, bands at 6 k-points): 9 s on 16 vCPUs (AMD EPYC).", "HSE06 single point with band energies (6 atoms, 54 k-points, bands at 3 k-points): 7 s on 16 vCPUs (AMD EPYC).", "HSE06+SOC single point with band energies (6 atoms, 54 k-points, bands at 3 k-points): 19 s on 16 vCPUs (AMD EPYC).", "Together these used 9.3 vCPU-minutes."]}}